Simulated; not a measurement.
{"formula": "Zr4PN2", "space_group": "Cmcm", "property": "relaxed structure and formation energy", "method": {"name": "r²SCAN", "program": "dft", "known_error": "On compounds other than oxides and halides in our tests, it missed measured formation enthalpies by 0.06 eV per atom and volumes by 1.6% on average. Its competing phases and elements may have used any of our builds. Put on one zero, their energies agreed within 0.13 meV per atom in nine of ten, but about one magnetic run in fifty ended in another state."}, "notes": ["A learned potential took the relaxation's first steps, and DFT finished it. No distortion of lower symmetry was looked for, except any that an order of spins or orbitals brings, so the crystal may be unstable against one.", "The hull is built from a list of measured and predicted phases of these elements, in the same method. Most of those were relaxed by a learned potential and then loosely by DFT, which in a few left the potential's cell as it was.", "In our tests the cohesive energies of 22 transition metals missed by 0.4 eV per atom on average, and a compound carries its elements' errors in proportion.", "The states at the Fermi level are averaged over about 0.1 eV.", "A label such as Zr1 counts that element's sites, in the structure's order.", "The formation energy is relative to ω-Zr (lower in r²SCAN than its usual form), black P (measured enthalpies usually start from red P or else from white P, which lies higher) and N₂ molecules.", "Our list of phases has no other structure of this formula, so none was compared."], "structure": {"cell": {"a": 3.394, "b": 10.863, "c": 11.417}, "sites": [["Zr", "4a", 0, 0, 0], ["Zr", "4c", 0, 0.4279, 0.25], ["Zr", "8f", 0, 0.2718, 0.6099], ["P", "4c", 0, 0.1085, 0.25], ["N", "8f", 0, 0.3644, 0.0634]], "relaxed_in": "r²SCAN", "before_relaxation": {"source": "a calculated one from the Alexandria database", "space_group": "Cmcm", "cell": {"a": 3.411, "b": 10.908, "c": 11.467}, "sites": [["Zr", "4a", 0, 0, 0], ["Zr", "4c", 0, 0.4294, 0.25], ["Zr", "8f", 0, 0.2708, 0.6103], ["P", "4c", 0, 0.1092, 0.25], ["N", "8f", 0, 0.3645, 0.0633]]}}, "values": {"formation_energy_eV_per_atom": -1.571, "energy_above_hull_meV_per_atom": 97, "cohesive_energy_eV_per_atom": 6.67, "band_gap_eV": 0.0, "states_at_fermi_level_per_eV_per_atom": 0.41, "unenhanced_sommerfeld_coefficient_mJ_per_K2_per_mol_of_atoms": 0.96, "density_g_per_cm3": 6.69, "volume_Å3_per_atom": 15.03, "magnetic_order": "none", "dimensions_of_bonding": 3, "is_polar": false, "nearest_neighbours_Å": {"Zr–N": 2.22, "Zr–P": 2.59}, "neighbours": {"Zr1": "4 N at 2.36 Å, 2 P at 3.09 Å and 12 Zr at 3.21 to 3.41 Å [ZrN₄P₂ octahedron]", "Zr2": "2 N at 2.24 Å (144° apart), 2 P at 2.59 Å and 12 Zr at 3.18 to 3.63 Å [1 more P at 3.47 Å]", "Zr3": "3 N (1 at 2.22 and 2 at 2.31 Å), 2 P at 2.67 Å and 11 Zr at 3.07 to 3.63 Å", "P": "8 Zr (2 at 2.59, 4 at 2.67 and 2 at 3.09 Å)", "N": "6 Zr at 2.22 to 2.36 Å"}, "lowest_mixture_of_other_formulas": [{"formula": "Zr3PN", "space_group": "Cmcm", "share_of_atoms": 0.714, "formation_energy_eV_per_atom": -1.553, "structure_is_from": "Alexandria"}, {"formula": "ZrN", "space_group": "P6_3/mmc", "share_of_atoms": 0.286, "formation_energy_eV_per_atom": -1.953, "structure_is_from": "our own calculations"}], "energy_above_that_mixture_meV_per_atom": 97}, "notes_on_the_results": {"notes": ["Through its 2 P and 4 N, Zr1 shares edges with 12 Zr, and corners with 10 Zr (Zr–N/P–Zr 135 to 175°). Through its 2 P and 2 N, Zr2 shares edges with 6 Zr, and corners with 12 Zr (Zr–N/P–Zr 82 to 171°). Through its 2 P and 3 N, Zr3 shares edges with 9 Zr, and corners with 11 Zr (Zr–N/P–Zr 89 to 175°).", "The ZrN in the mixture lies 16 meV per atom below a measured form, which is in space group Fm-3m (COD 1538058).", "No lower state came from starting with parallel spins."]}, "run_times": {"relaxation_and_ground_state": ["The learned potential PET-MAD, first guess at the structure, which DFT may not use (14 atoms): 12 s on 4 vCPUs (AMD EPYC).", "r²SCAN single point, 2 runs (14 atoms): 15 s (225 k-points, light settings) and 20 s (48 k-points, spin-polarised) on 4 vCPUs (Intel Xeon).", "r²SCAN single point, 3 runs (14 atoms): from 12 s (450 k-points) to 15 s (225 k-points, spin-polarised, light settings) on 16 vCPUs (Intel Xeon), summing to 40 s.", "r²SCAN relaxation (14 atoms, 192 k-points, 5 steps): 12 s on 16 vCPUs (Intel Xeon).", "r²SCAN single point with band energies (14 atoms, 216 k-points, bands at 206 k-points): 17 s on 16 vCPUs (Intel Xeon).", "Together these used 22 vCPU-minutes."]}}